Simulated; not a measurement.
{"material": "amorphous SiO₂/largely crystalline HfO₂ with an oxide layer of 75% Ac and 25% Ce", "family": "dipole layers between amorphous silica and largely crystalline hafnia", "design": {"dopant": "Ac", "codopant": "Ce", "share": 25}, "added_cations_1e14_per_cm2": {"Ac": 5.44, "Ce": 1.81}, "method": "Learned potentials made this structure. NEP89 quenched the two films, and PET-MAD relaxed them, and then, with every mass set to 25 u, melted the middle of the stack at 5000 K, held it at 3200 K for 4.5 ps, cooled it to 1400 K in 9 ps and then to 100 K, and relaxed it. r²SCAN at 500 eV (PAW, Γ point, dipole correction) then relaxed it for up to 12 steps, towards 0.12 eV/Å. Atoms tagged 0 stayed where the potentials put them, and those tagged 2 moved as one body. The undoped stacks' and crystalline oxides' values were calculated beforehand in the DFT code, with the same PAW files. A threshold shift is the vacuum step of a blank, which is the same stack with a layer of HfO₂, less this stack's.", "check_against_measurements": "This method missed its check: for six elements, differences between mean shifts were 0.32 V off, where 0.25 was allowed and predicting no change gives 0.44. That supports a large change's direction, and not its size. The other quantities are unchecked. No measured shift was compared for Ac. No measured shift was compared for Ce.", "limits": "There is no silicon channel, gate metal or fixed charge, and the layer was put at the interface by hand. The potentials have no explicit long-range electrostatics. PET-MAD's energies favour large dipoles more than r²SCAN's do, so it probably exaggerates differences between layers. The slab's free faces can set its gap. The melt's height is fixed by an assumed volume for each oxide, which the added thickness mostly repeats.", "note": "This is one small glass. Its step scatters from glass to glass by 0.6 to 1.2 V, depending on the layer, so only the mean of many is a prediction. A state's shares are as the DFT code divides it among the atoms, and another division would give other shares.", "zero_of_the_shifts": "The blank only adds HfO₂ to HfO₂, which should shift nothing, yet its vacuum step lies 0.26 ± 0.05 V from that of the stack with no layer, for an unknown cause. So the zero of these shifts is unsure by about that much, and those from the blank were mostly more negative than the measured ones.", "threshold_shift_of_all_cells_V": {"mean": -0.518, "standard_error": 0.067, "cells": 126, "mean_from_the_stack_with_no_layer": -0.249}, "r2SCAN": {"vacuum_step_hafnia_less_silica_eV": -1.842, "slab_gap_eV": 1.71, "highest_filled_state_shares": {"O": 0.96, "Si": 0.04, "Hf": 0.0, "Ce": 0.0, "Ac": 0.0}, "lowest_empty_state_shares": {"O": 0.04, "Si": 0.0, "Hf": 0.0, "Ce": 0.95, "Ac": 0.0}, "threshold_shift_V": 0.74, "largest_force_left_eV_per_angstrom": 0.105, "dopants": {"Ac": {"effective_coordination_number": 5.8, "oxygen_bond_angstrom": 2.546, "share_of_its_oxygens_on_Si": 0.35, "share_of_its_oxygens_on_Hf": 0.74}, "Ce": {"effective_coordination_number": 5.37, "oxygen_bond_angstrom": 2.224, "share_of_its_oxygens_on_Si": 0.3, "share_of_its_oxygens_on_Hf": 0.6}}, "Si_O_Si_bridges": 40, "oxygens_on_one_Si": 15, "O_O_bonds": 0}, "structure_from_the_learned_potentials": {"cell_angstrom": [10.5, 10.5, 30.0], "elements": "O Si O Si O O Si Si O Si O Si O O O O Si O O O O Si Si O O O Si O O O O O Si O O O O Si O O O O Si O O Si Si Si O O O Si O O Si O O O O O O Si Si O O O O O Si Si Si Si O O O O O Hf O Hf O Hf O O O O Hf O O O Hf O O O Hf Hf O O O O O Hf O O O Hf O O O O O Hf Hf Hf Hf Hf Hf O O Hf O O O O Hf Hf O Hf O O Hf O Hf O O O O Hf Hf Hf O O O O Ce O Ac Ac O Ac O Ce O O O O O Ac O O Ac O O O Ac", "tags": "110001111000001110101000011001101010100010010100000011001001111111111100121211121111221212211211111221221222122112122122212212122222111122121211111111111111111111111", "positions_angstrom": [[5.041, 1.696, 13.762], [7.482, 3.581, 10.94], [5.775, 4.204, 5.584], [0.482, 7.724, 6.227], [7.397, 4.171, 7.594], [2.934, 3.661, 9.947], [5.645, 9.972, 10.972], [4.025, 1.404, 12.516], [3.936, 7.941, 14.467], [7.151, 4.893, 6.147], [1.87, 5.605, 8.462], [2.647, 4.184, 8.473], [4.549, 8.046, 6.485], [10.038, 4.964, 7.458], [6.962, 2.703, 9.692], [3.152, 6.859, 10.304], [3.861, 7.894, 9.304], [0.224, 9.252, 5.683], [7.87, 7.698, 9.777], [6.677, 8.81, 7.598], [6.448, 3.46, 12.2], [1.114, 0.074, 6.135], [10.056, 5.0, 5.827], [2.691, 8.866, 8.388], [0.391, 0.531, 7.503], [8.742, 6.861, 12.164], [2.694, 6.404, 11.785], [0.072, 7.45, 7.802], [1.223, 1.496, 5.354], [10.043, 6.061, 9.936], [5.684, 9.325, 16.345], [8.544, 4.627, 5.323], [2.227, 3.511, 11.362], [0.797, 4.043, 5.347], [0.907, 2.648, 11.292], [3.434, 2.932, 5.638], [6.865, 10.18, 9.918], [5.918, 7.465, 7.116], [4.088, 4.281, 7.737], [10.306, 6.548, 5.345], [1.784, 5.016, 11.842], [8.363, 1.619, 7.688], [0.286, 5.98, 8.483], [8.896, 2.96, 11.476], [2.669, 10.062, 6.189], [9.923, 3.484, 16.136], [9.507, 0.617, 8.311], [7.537, 9.067, 8.943], [5.611, 6.534, 8.408], [2.092, 7.518, 6.175], [8.942, 9.605, 8.416], [4.738, 3.371, 6.541], [6.489, 3.4, 14.946], [7.513, 1.419, 13.565], [7.131, 2.637, 8.078], [1.788, 3.089, 7.6], [7.666, 5.123, 10.535], [5.706, 2.26, 7.311], [6.842, 6.506, 6.179], [9.583, 2.963, 14.647], [4.873, 0.89, 11.23], [10.032, 1.825, 11.208], [4.201, 6.338, 14.232], [4.644, 8.967, 10.156], [1.723, 7.435, 12.528], [9.865, 1.162, 9.782], [6.086, 9.307, 12.341], [3.308, 2.842, 12.327], [6.433, 2.582, 13.559], [8.558, 6.486, 10.597], [1.808, 2.898, 5.963], [3.081, 8.616, 6.823], [2.219, 2.176, 18.705], [2.098, 9.047, 24.673], [6.919, 0.06, 18.299], [5.598, 9.045, 24.669], [0.212, 5.269, 18.82], [3.876, 6.04, 20.266], [8.454, 7.932, 17.479], [3.849, 2.647, 24.235], [0.462, 0.488, 15.335], [6.296, 4.083, 19.332], [7.095, 8.584, 19.956], [3.355, 1.815, 16.32], [3.851, 4.117, 22.844], [7.35, 4.116, 22.853], [0.294, 9.548, 20.245], [2.107, 6.604, 24.618], [2.133, 5.209, 21.049], [0.348, 4.12, 22.857], [7.348, 2.643, 24.24], [9.197, 5.476, 21.109], [5.335, 10.468, 20.946], [9.098, 6.603, 24.625], [9.476, 6.012, 17.418], [1.837, 0.851, 17.182], [5.894, 5.666, 20.843], [0.451, 2.528, 16.923], [4.325, 4.02, 19.86], [2.102, 3.796, 24.665], [7.352, 1.39, 22.654], [3.649, 9.486, 20.218], [3.856, 6.645, 22.659], [0.341, 1.394, 22.659], [2.15, 9.508, 16.13], [5.601, 5.234, 23.141], [0.346, 9.365, 22.86], [7.351, 6.643, 22.663], [8.585, 4.038, 16.916], [3.847, 9.365, 22.853], [9.096, 3.794, 24.673], [9.368, 1.011, 14.179], [6.722, 5.125, 16.066], [3.85, 7.896, 24.246], [0.468, 6.322, 20.454], [0.348, 7.898, 24.253], [9.098, 5.235, 23.149], [9.66, 7.848, 20.171], [5.6, 1.351, 24.605], [7.348, 7.895, 24.249], [3.847, 1.39, 22.653], [0.078, 8.25, 14.428], [7.35, 9.362, 22.855], [5.6, 6.601, 24.619], [6.639, 8.453, 17.948], [0.347, 2.647, 24.243], [6.977, 2.352, 19.845], [5.599, 10.479, 23.136], [0.35, 6.646, 22.668], [9.096, 9.046, 24.677], [2.097, 10.482, 23.142], [5.596, 3.793, 24.666], [7.727, 6.807, 20.573], [3.285, 5.591, 15.328], [0.254, 4.91, 15.981], [2.018, 0.067, 20.996], [2.096, 1.355, 24.61], [9.097, 10.483, 23.143], [7.199, 0.391, 20.229], [2.101, 5.236, 23.143], [5.864, 6.724, 17.09], [9.094, 1.352, 24.616], [5.76, 3.825, 17.452], [3.038, 5.944, 18.515], [10.106, 9.11, 16.441], [1.852, 8.032, 20.316], [5.629, 1.292, 16.496], [3.459, 7.801, 17.032], [2.934, 0.308, 12.909], [6.83, 8.351, 14.249], [5.787, 6.048, 14.471], [1.942, 9.294, 13.922], [4.561, 7.855, 19.499], [10.099, 0.7, 12.376], [3.363, 10.178, 18.447], [8.435, 10.012, 15.197], [0.497, 7.313, 17.068], [2.5, 4.117, 17.139], [3.995, 6.018, 12.652], [8.353, 6.214, 15.472], [2.461, 2.633, 20.824], [9.107, 10.497, 20.927], [7.688, 5.683, 18.872], [0.416, 10.208, 18.402], [10.322, 6.025, 13.659]]}, "structure_after_r2SCAN": {"cell_angstrom": [10.5, 10.5, 30.0], "elements": "O Si O Si O O Si Si O Si O Si O O O O Si O O O O Si Si O O O Si O O O O O Si O O O O Si O O O O Si O O Si Si Si O O O Si O O Si O O O O O O Si Si O O O O O Si Si Si Si O O O O O Hf O Hf O Hf O O O O Hf O O O Hf O O O Hf Hf O O O O O Hf O O O Hf O O O O O Hf Hf Hf Hf Hf Hf O O Hf O O O O Hf Hf O Hf O O Hf O Hf O O O O Hf Hf Hf O O O O Ce O Ac Ac O Ac O Ce O O O O O Ac O O Ac O O O Ac", "tags": "110001111000001110101000011001101010100010010100000011001001111111111100121211121111221212211211111221221222122112122122212212122222111122121211111111111111111111111", "positions_angstrom": [[5.152, 1.684, 13.754], [7.549, 3.579, 10.952], [5.775, 4.204, 5.584], [0.482, 7.724, 6.227], [7.397, 4.171, 7.594], [2.941, 3.638, 9.932], [5.663, 10.009, 10.955], [4.127, 1.466, 12.512], [4.264, 8.029, 14.426], [7.151, 4.893, 6.147], [1.87, 5.605, 8.462], [2.647, 4.184, 8.473], [4.549, 8.046, 6.485], [10.038, 4.964, 7.458], [6.999, 2.729, 9.692], [3.281, 6.804, 10.285], [3.914, 7.897, 9.291], [0.224, 9.252, 5.683], [7.867, 7.697, 9.779], [6.677, 8.81, 7.598], [6.59, 3.352, 12.246], [1.114, 0.074, 6.135], [10.056, 5.0, 5.827], [2.691, 8.866, 8.388], [0.391, 0.531, 7.503], [8.831, 6.935, 12.163], [2.893, 6.401, 11.801], [0.072, 7.45, 7.802], [1.223, 1.496, 5.354], [10.047, 6.056, 9.932], [6.061, 9.326, 16.452], [8.544, 4.627, 5.323], [2.305, 3.522, 11.382], [0.797, 4.043, 5.347], [0.991, 2.642, 11.354], [3.434, 2.932, 5.638], [6.878, 10.199, 9.892], [5.918, 7.465, 7.116], [4.088, 4.281, 7.737], [10.306, 6.548, 5.345], [1.926, 5.047, 11.866], [8.363, 1.619, 7.688], [0.286, 5.98, 8.483], [8.989, 2.986, 11.432], [2.669, 10.062, 6.189], [10.237, 3.518, 16.109], [9.507, 0.617, 8.311], [7.537, 9.067, 8.943], [5.611, 6.534, 8.408], [2.092, 7.518, 6.175], [8.942, 9.605, 8.416], [4.738, 3.371, 6.541], [6.611, 3.446, 14.963], [7.631, 1.354, 13.848], [7.131, 2.637, 8.078], [1.788, 3.089, 7.6], [7.681, 5.145, 10.609], [5.706, 2.26, 7.311], [6.842, 6.506, 6.179], [9.799, 2.956, 14.667], [4.918, 0.942, 11.192], [10.106, 1.831, 11.2], [4.512, 6.411, 14.217], [4.65, 9.004, 10.145], [1.984, 7.489, 12.535], [9.927, 1.176, 9.765], [6.116, 9.364, 12.325], [3.43, 2.916, 12.336], [6.564, 2.532, 13.638], [8.582, 6.508, 10.62], [1.808, 2.898, 5.963], [3.081, 8.616, 6.823], [2.553, 2.299, 18.743], [2.837, 9.226, 24.693], [7.53, 0.061, 18.281], [6.337, 9.224, 24.689], [0.769, 5.397, 18.746], [4.561, 6.157, 20.249], [8.902, 7.935, 17.501], [4.588, 2.826, 24.255], [0.738, 0.535, 15.342], [6.953, 4.151, 19.337], [7.789, 8.675, 20.001], [3.666, 2.019, 16.342], [4.59, 4.296, 22.864], [8.09, 4.294, 22.873], [0.99, 9.678, 20.293], [2.846, 6.783, 24.637], [2.82, 5.38, 21.078], [1.087, 4.298, 22.876], [8.087, 2.822, 24.259], [9.954, 5.619, 21.122], [6.046, 10.574, 20.955], [9.837, 6.782, 24.644], [9.879, 6.06, 17.388], [2.174, 1.032, 17.146], [6.595, 5.793, 20.887], [0.764, 2.575, 16.913], [4.984, 4.156, 19.904], [2.841, 3.974, 24.685], [8.092, 1.569, 22.673], [4.347, 9.641, 20.192], [4.596, 6.824, 22.679], [1.08, 1.572, 22.678], [2.56, 9.67, 16.136], [6.34, 5.413, 23.161], [1.085, 9.544, 22.879], [8.09, 6.822, 22.682], [8.958, 4.094, 16.953], [4.586, 9.544, 22.872], [9.836, 3.973, 24.693], [9.59, 1.006, 14.224], [7.058, 5.168, 16.021], [4.589, 8.075, 24.266], [1.182, 6.443, 20.356], [1.087, 8.077, 24.272], [9.838, 5.414, 23.169], [10.377, 7.98, 20.191], [6.339, 1.53, 24.625], [8.088, 8.074, 24.269], [4.586, 1.569, 22.673], [0.432, 8.352, 14.452], [8.09, 9.541, 22.874], [6.339, 6.78, 24.638], [7.069, 8.475, 18.023], [1.086, 2.826, 24.263], [7.576, 2.384, 19.801], [6.338, 10.658, 23.156], [1.09, 6.825, 22.687], [9.836, 9.225, 24.697], [2.836, 10.661, 23.162], [6.335, 3.972, 24.686], [8.437, 6.91, 20.601], [3.635, 5.725, 15.376], [0.588, 4.921, 15.891], [2.742, 0.202, 21.016], [2.836, 1.534, 24.63], [9.836, 10.661, 23.162], [7.892, 0.422, 20.181], [2.841, 5.414, 23.163], [6.345, 6.725, 17.134], [9.834, 1.531, 24.636], [6.295, 3.879, 17.52], [3.579, 6.065, 18.585], [10.473, 9.189, 16.526], [2.583, 8.189, 20.256], [5.933, 1.349, 16.684], [3.901, 7.935, 17.048], [2.986, 0.403, 12.872], [7.102, 8.467, 14.196], [6.101, 6.138, 14.441], [2.264, 9.297, 13.963], [5.27, 7.993, 19.417], [10.118, 0.704, 12.361], [4.094, 10.402, 18.459], [8.796, 9.963, 15.265], [0.918, 7.369, 16.98], [2.758, 4.296, 17.162], [4.2, 6.024, 12.664], [8.71, 6.226, 15.454], [3.091, 2.774, 20.819], [9.816, 10.637, 20.952], [8.322, 5.751, 18.937], [0.976, 10.261, 18.439], [10.516, 6.117, 13.633]]}, "run_times": ["melt and quench of 2 cells with the learned potential PET-MAD, 64 runs (165 atoms): 2,107 to 7,137 s each on 4 vCPUs (AMD EPYC, Intel Xeon).", "r²SCAN relaxation, 128 runs (165 atoms): 450 to 18,720 s each on 16 vCPUs (AMD EPYC, Intel Xeon).", "HSE06 single point, 4 runs (165 atoms): 809 to 3,202 s each on 16 vCPUs (AMD EPYC, Intel Xeon)."]}